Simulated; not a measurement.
{"formula": "Pb5Ge3O11", "space_group": "P3", "property": "the elastic constants, and the bulk, shear and Young's moduli", "method": {"name": "small strains, starting from the crystal as relaxed in r²SCAN", "program": "our DFT code", "run_in": "r²SCAN", "as_run": ["Our DFT code strained the relaxed crystal, in r²SCAN."], "in_general": "The cell is strained slightly along each independent direction, its atoms are relaxed, and the elastic constants are read from the stresses, in the ground state's own method and magnetic order. The moduli are Hill's means for a dense polycrystal at 0 K. They say how a perfect crystal gives at first, and nothing of when it yields or breaks. Our DFT code, VASP or ABINIT gives the forces and stresses, and our own scripts fit the constants to them. Outside our DFT code they also relax the atoms, and they correct VASP's stress for its cutoff."}, "notes": ["Our DFT code strained the relaxed crystal, in r²SCAN."], "structure": {"cell": {"a": 10.283, "c": 10.727}, "sites": [["Pb", "1a", 0, 0, 0], ["Pb", "1a", 0, 0, 0.3275], ["Pb", "1a", 0, 0, 0.6495], ["Pb", "1b", "1/3", "2/3", 0.3256], ["Pb", "1b", "1/3", "2/3", 0.6676], ["Pb", "1b", "1/3", "2/3", 0.9912], ["Pb", "3d", 0.3965, 0.0599, 0.5103], ["Pb", "3d", 0.408, 0.0804, 0.1437], ["Pb", "3d", 0.4119, 0.3394, 0.8488], ["Ge", "3d", 0.0556, 0.7165, 0.1695], ["Ge", "3d", 0.0529, 0.3274, 0.8325], ["Ge", "3d", 0.0645, 0.7091, 0.4728], ["O", "3d", 0.023, 0.6235, 0.3193], ["O", "3d", 0.0837, 0.8319, 0.8683], ["O", "3d", 0.1522, 0.5252, 0.8315], ["O", "3d", 0.1678, 0.4183, 0.1575], ["O", "3d", 0.1684, 0.1649, 0.4898], ["O", "3d", 0.1922, 0.1441, 0.1606], ["O", "3d", 0.1948, 0.4587, 0.4748], ["O", "3d", 0.2872, 0.0376, 0.6911], ["O", "3d", 0.3559, 0.094, 0.943], ["O", "3d", 0.4296, 0.4208, 0.0603], ["O", "3d", 0.4339, 0.4288, 0.5833]], "relaxed_in": "r²SCAN", "starting_structure": "a measured one from the Crystallography Open Database"}, "values": {"bulk_modulus_in_GPa": 38, "shear_modulus_in_GPa": 23, "Young's_modulus_in_GPa": 57}, "notes_on_the_results": {"notes": ["Elastic constants in GPa (atoms relaxed under strains of about 1%, x along a and y in the plane of a and b): C₁₁ = 68.2, C₁₂ = 25.5, C₁₃ = 16.2, C₃₃ = 85.7, C₄₄ = 20.3, C₁₄ = 0.0, C₁₅ = −2.0.", "A polycrystal, by Hill's mean: bulk modulus 37.5 GPa, shear modulus 22.9 GPa, Young's modulus 57.0 GPa, Poisson's ratio 0.25."]}, "run_times": {"this_calculation": ["Our DFT code, r²SCAN relaxation in a fixed cell for the elastic constants, 5 runs (57 atoms, 3×3×3 k-mesh): from 90 s (5 steps) to 4.7 min (6 steps) on 16 vCPUs, summing to 18 min."]}}